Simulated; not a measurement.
{"formula": "ZrIBr", "space_group": "P2_1/m", "property": "effective masses", "method": {"name": "r²SCAN+rVV10 without spin–orbit coupling or phonons, as the bare bands' conductivity masses, averaged over each edge's carriers at 300 K", "program": "The DFT code and BoltzTraP2 26.3.1"}, "notes": ["The layers lie in the ab plane.", "A carrier's mass is the harmonic mean over directions.", "The distance to the next band is the least at one k-point, among the states within 0.1 eV of the edge.", "Coordinates of k are in the reciprocal axes of the conventional cell."], "caution": "Some of these results are doubtful; see the notes after them.", "values": {"electron_mass_mₑ": 0.81, "electron_masses_by_direction_mₑ": {"along b": 0.37, "at 19° from [10−1]": 1.2, "at 15° from [101]": 4.9}, "electron_mass_within_layers_mₑ": 0.59, "electron_density_of_states_mass_mₑ": 1.8, "effective_density_of_conduction_states_at_300_K_per_cm3": 6.2e+19, "conduction_bottom_at": "near k = (0.48, 0.16, −0.03)", "distance_to_the_next_conduction_band_eV": 1.05, "hole_mass_mₑ": 0.86, "hole_masses_by_direction_mₑ": {"at 18° from [10−1]": 0.55, "along b": 1.1, "at 14° from [101]": 1.2}, "hole_mass_within_layers_mₑ": 0.81, "hole_density_of_states_mass_mₑ": 1.3, "effective_density_of_valence_states_at_300_K_per_cm3": 3.9e+19, "valence_top_at": "near k = (0, 0.15, 0.5)", "distance_to_the_next_valence_band_eV": 0.54}, "structure": {"cell": {"a": 6.709, "b": 3.625, "c": 7.123, "beta": 91.17}, "sites": [["Zr", "2e", 0.1866, 0.25, 0.0061], ["I", "2e", 0.5829, 0.25, 0.2384], ["Br", "2e", 0.9113, 0.25, 0.7163]], "relaxed_in": "r²SCAN+rVV10", "starting_structure": "a calculated one from the Alexandria database"}, "ground_state": {"method": "r²SCAN+rVV10", "program": "dft", "energy_above_hull_meV_per_atom": 31, "magnetic_order": "none"}, "notes_on_the_results": {"notes": ["The gap of these bands, 0.21 eV, is well under HSE06's with spin–orbit coupling, 0.60, so their edges may be other states than the real ones, or have other shapes.", "The remaining notes are on the crystal's structure and ground state.", "In r²SCAN+rVV10, a gap as narrow as this crystal's is often half the real one, or less."], "on_the_method": {"known_error": "These bands' gap is far from HSE06's, which our tests don't cover, and a light band's mass can then be off by a factor of two or more."}}, "run_times": {"this_property": ["r²SCAN+rVV10 single point with band energies, 2 runs (6 atoms, 144 k-points): 7 s (bands at 1 k-point) and 10 s (bands at 88 k-points) on 4 vCPUs (AMD EPYC).", "r²SCAN+rVV10 single point with band energies, 4 runs (6 atoms, 144 k-points): from 6 s (bands at 279 k-points) to 10 s (bands at 320 k-points) on 16 vCPUs, summing to 33 s.", "BoltzTraP2, band interpolation and Boltzmann transport (6 atoms, 3 bands, 603 irreducible k-points): 6 s on 4 vCPUs (Intel Xeon).", "Together these used 10 vCPU-minutes."]}}